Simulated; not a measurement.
{"formula": "CeBi2Cu2O4S2", "space_group": "I4/mmm", "property": "electric field gradients and quadrupole couplings", "method": {"name": "r²SCAN", "program": "dft", "known_error": "In our tests on 74 crystals, none a known magnet or with a U, 83 quadrupole couplings lay typically 10% from the measured ones, but small ones can be far off, and in four salts with nearly degenerate d orbitals Fe's Mössbauer splittings were mostly 1.6 to 3 times too large."}, "notes": ["The gradients are for atoms at rest. Vzz is the tensor's principal value of largest size. A coupling is the size of eQVzz/h, for the isotope's tabulated quadrupole moment Q (Stone, IAEA, INDC(NDS)-0833, 2021, and for Bi arXiv:2503.19488). The gradients are calculated with harder PAW data than usual, which can change the gradients at elements other than Bi by about a tenth.", "Spin–orbit coupling is left out, which can move the gradients at and beside Ce and Bi. In our tests it moved some heavy elements' by next to nothing, and Bi's in Bi₂Se₃ by over half.", "The gradients are those of the magnetic state, whose order, uneven filling of the orbitals or slight distortion can give a site a gradient or an asymmetry that the structure's symmetry forbids. Where it makes a site's atoms differ, the largest is given. An NQR line leaves out the hyperfine field of that order, which would split it.", "The remaining notes are on the crystal's structure and ground state.", "r²SCAN leaves the 4f electron of trivalent Ce at the Fermi level, which can make an insulator a metal. A partly filled 4f shell has several states in r²SCAN, and a calculation can end in one that is up to 0.1 eV per atom above the lowest. r²SCAN binds monovalent Cu in oxides too weakly against divalent Cu and the metal, by about 0.1 eV for each Cu atom in our test against measurement. So it makes Cu₂O unstable against CuO and Cu, though the real one is stable.", "Without a U, r²SCAN can turn an insulating oxide or halide with moments into a metal."], "caution": "Some of these results are doubtful; see the notes after them.", "structure": {"cell": {"a": 3.872, "c": 22.933}, "sites": [["Ce", "2a", 0, 0, 0], ["Bi", "4e", 0, 0, 0.3864], ["Cu", "4d", 0, 0.5, 0.25], ["O", "8g", 0, 0.5, 0.0606], ["S", "4e", 0, 0, 0.1896]], "relaxed_in": "r²SCAN", "starting_structure": "a calculated one from the Alexandria database"}, "values": {"sites": {"Ce": {"Vzz_1e21_V_per_m2": null}, "Bi": {"Vzz_1e21_V_per_m2": -12.2, "asymmetry": 0.04, "Vzz_axis": "along c", "isotope": "209Bi", "quadrupole_coupling_size_MHz": 124, "highest_NQR_line_MHz": 20.7}, "Cu": {"Vzz_1e21_V_per_m2": 0.82, "asymmetry": 0.14, "isotope": "63Cu", "quadrupole_coupling_size_MHz": 4.37, "highest_NQR_line_MHz": 2.19}, "O": {"Vzz_1e21_V_per_m2": -4.76, "asymmetry": 0.92, "isotope": "17O", "quadrupole_coupling_size_MHz": 2.95, "highest_NQR_line_MHz": 0.791}, "S": {"Vzz_1e21_V_per_m2": -1.73, "asymmetry": 0.06, "isotope": "33S", "quadrupole_coupling_size_MHz": 2.9, "highest_NQR_line_MHz": 1.45}}}, "ground_state": {"method": "r²SCAN", "program": "dft", "energy_above_hull_meV_per_atom": 10, "magnetic_order": "ferrimagnetic", "kind_of_order_is_decided_in_this_method": false}, "notes_on_the_results": {"notes": ["In 10²¹ V/m², Vzz comes out as −7.31 (asymmetry 0.12) at Ce. That isn't given as a value, since the f shell may be partly filled, and this calculation can't be relied on for which of its orbitals are filled.", "By Löwdin's projections, Bi's p orbital along the axis of Vzz holds 0.63 electrons, and the two across it 0.56 each on average. These counts move charge from anions to cations, so they compare only between sites with like neighbours, and to about 0.03 electron. In our tests an imbalance of under 0.2 electron followed the gradient poorly.", "At Cu, O and S, a coarser mesh of k-points may change the gradient by up to a quarter, or by 0.04 × 10²¹ V/m² where it is small.", "Where the asymmetry is near 1, Vzz's sign and axis say little.", "The remaining notes are on the crystal's structure and ground state.", "The magnetic order is undecided, since the lowest states are too close to rank with confidence. DFT often gives a metal weak moments that the real one lacks, so this one's may not be real."]}, "run_times": {"this_property": ["r²SCAN single point with electric field gradients (22 atoms, 640 k-points, spin-polarised, 800 eV cutoff): 47 min on 16 vCPUs (Intel Xeon).", "r²SCAN single point with electric field gradients (22 atoms, 315 k-points, spin-polarised, 800 eV cutoff): 16 min on 32 vCPUs (Intel Xeon).", "r²SCAN single point (22 atoms, 400 k-points, spin-polarised): 4.3 min on 16 vCPUs (Intel Xeon).", "Together these used 22 vCPU-hours."]}}